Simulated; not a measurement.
{"material": "amorphous Si₆₈Ca₂₀B₁₂ oxynitride with 8% N", "nominal_atomic_percent": {"B": 4.49, "Ca": 7.48, "N": 5.01, "O": 57.58, "Si": 25.44}, "how_its_cells_were_made": "The learned potential PET-MAD-S 1.6 cooled 6 melts of about 101 atoms (starting temperature 4100 to 4500 K) at 110 to 120 K/ps, with its pressure corrected to DFT's, to 45% of their starting temperature, and then to 300 K in a few ps. VASP, in r²SCAN+rVV10 without spin, then relaxed each glass's atoms and volume at 0 K. Springs kept the hot anions from pairing. So fast a quench leaves more disorder than a real glass has, and the composition may really crystallise or unmix.", "cell": "Number 5 of 6. One cell's values scatter about the glass's.", "atoms_in_the_cell": {"B": 5, "Ca": 7, "N": 5, "O": 57, "Si": 25}, "structure": {"method": "A learned potential's quench, last relaxed in r²SCAN+rVV10 by our DFT code.", "cubic_cell_side_angstrom": 10.987, "positions_angstrom": {"B": [[7.81, 0.78, 5.05], [4.28, 6.27, 5.23], [2.02, 2.1, 10.0], [5.98, 2.07, 3.68], [5.72, 5.39, 0.32]], "Ca": [[9.98, 4.85, 3.58], [4.53, 2.36, 1.25], [1.0, 1.63, 1.7], [2.54, 10.29, 10.02], [4.91, 6.69, 8.14], [8.43, 9.67, 7.13], [2.53, 8.79, 6.7]], "N": [[5.38, 6.01, 4.31], [8.63, 7.01, 9.78], [8.05, 0.92, 6.42], [6.43, 8.41, 8.76], [4.81, 1.32, 3.5]], "O": [[1.09, 3.0, 10.57], [10.49, 0.96, 8.4], [6.15, 4.67, 8.46], [0.12, 2.67, 3.81], [0.43, 0.15, 10.76], [9.57, 9.67, 9.18], [0.55, 4.75, 1.38], [5.93, 5.58, 1.65], [7.37, 8.04, 4.9], [6.75, 10.94, 9.41], [2.72, 6.21, 1.85], [3.32, 5.26, 5.39], [4.27, 7.34, 6.03], [1.33, 5.25, 3.74], [0.96, 4.07, 5.93], [1.97, 1.88, 8.65], [10.17, 8.7, 0.31], [10.07, 6.85, 4.43], [8.1, 10.51, 4.47], [1.86, 5.55, 10.13], [10.2, 8.52, 6.58], [8.76, 4.9, 7.97], [2.22, 0.23, 3.44], [7.87, 4.39, 10.39], [8.93, 0.98, 10.46], [1.21, 6.77, 5.97], [0.36, 7.53, 2.13], [10.35, 4.91, 10.03], [6.54, 2.15, 10.92], [2.87, 7.56, 8.64], [1.03, 8.98, 4.74], [2.04, 8.03, 0.09], [2.61, 2.4, 4.76], [7.19, 1.72, 4.2], [8.79, 8.96, 2.39], [5.97, 3.39, 3.05], [6.28, 9.33, 2.91], [7.12, 8.4, 0.52], [5.92, 6.43, 10.43], [7.15, 3.51, 6.27], [5.31, 4.18, 10.78], [7.04, 6.11, 6.46], [7.13, 2.46, 8.61], [2.56, 8.81, 2.56], [7.27, 10.93, 1.1], [0.75, 1.44, 6.23], [4.59, 9.8, 10.45], [0.19, 10.06, 2.46], [0.27, 7.51, 9.23], [7.64, 5.48, 3.76], [5.46, 1.49, 6.77], [4.63, 10.2, 7.86], [2.86, 1.5, 10.87], [1.61, 10.42, 7.9], [5.87, 10.01, 5.59], [3.52, 0.06, 5.65], [2.72, 3.48, 2.06]], "Si": [[8.9, 5.32, 9.54], [10.17, 0.18, 9.78], [7.36, 9.43, 1.7], [7.35, 0.76, 10.67], [6.59, 3.51, 9.8], [10.31, 8.79, 1.88], [1.78, 7.13, 9.7], [1.95, 7.62, 1.66], [3.41, 1.06, 4.31], [10.92, 7.76, 5.41], [6.84, 9.5, 4.41], [6.12, 4.99, 3.15], [1.51, 9.75, 3.4], [5.56, 9.79, 9.21], [7.01, 2.04, 7.04], [7.02, 7.62, 10.11], [1.72, 5.36, 5.34], [7.3, 4.74, 7.29], [9.9, 8.18, 9.81], [4.92, 0.0, 6.48], [0.73, 4.55, 10.73], [6.92, 6.51, 4.89], [1.04, 2.6, 5.13], [1.96, 4.83, 2.3], [0.99, 0.9, 7.73]]}}, "density": {"method": "The volume that VASP's r²SCAN+rVV10 gave after the learned potential's quench.", "known_error": "It was 4% from the measured density (root mean square) in 45 oxide glasses and dense films.", "g_per_cm3": 2.53}, "thermal_conductivity": {"method": "Calculated by the harmonic theory of Allen and Feldman, in r²SCAN+rVV10 without spin, by our plane-wave PAW DFT code. That relaxed the cell's atoms again at its volume, to 0.003 eV/Å, and found its force constants by perturbation theory, at 500 eV and Γ. They were interpolated to 4×4×4 wavevectors, with the long-ranged forces of the Born charges. A mode's diffusivity sums its couplings to the others by the heat flux, and we gave that sum's delta function a Gaussian's standard deviation of 1.5 meV, which is four spacings of the lower half of the modes. The modes have Bose–Einstein statistics, and the structure is frozen at every temperature. Anharmonicity, the long free paths of sound waves, any electrons' heat and a film's interfaces are left out.", "known_error": "It usually reads low, and it failed its check on films. For about 55 bulk oxide glasses at room temperature, it gave a median 0.8 of the measured value, and 0.65 to 1.1 for eight in ten. About a quarter of those were measured as diffusivities, which we multiplied by our own heat capacities. For 19 oxide and nitride films the median was 0.8 too, but that range was 0.5 to 1.6, and it predicted the changes between one laboratory's films no better than assuming none. In–Zn and In–Ga–Zn oxides read 0.45 to 0.75, and no oxide of Hf or Zr could be checked. Other temperatures are nearly unchecked, and the cold values can be much lower still, as Si₃N₄'s was at 100 K.", "at_300_k_w_per_m_k": 0.812, "along_x_y_and_z_at_300_k_w_per_m_k": [0.6, 1.02, 0.815], "by_temperature_w_per_m_k": {"100 K": 0.407, "150 K": 0.565, "200 K": 0.673, "250 K": 0.752, "300 K": 0.812, "400 K": 0.895, "500 K": 0.949, "600 K": 0.984}}, "dielectric_response": {"method": "Perturbation theory in r²SCAN+rVV10 by our DFT code, on a shifted 2×2×2 mesh, with the ions' part from the harmonic modes at Γ. One soft mode can dominate that part in a cell.", "known_error": "These weren't themselves checked against measurements. In 356 oxide cells both constants were a median 2% above those of a method in VASP, whose static constant erred by about 25% against measured oxides. That one was 1.6 to 1.8 times too high for five of nine films with much La or Zr, and only 0.4 to 0.6 of the four highest measured constants, those of Nb₂O₅, SrTa₂O₆, LaLuO₃ and a bismuth borate.", "electronic_dielectric_constant": 2.51, "static_dielectric_constant": 6.07, "mean_born_charges_e": {"B": 2.2, "Ca": 2.37, "N": -1.97, "O": -1.7, "Si": 3.18}}, "run_times": ["r²SCAN+rVV10 relaxation, perturbation theory with a field and Allen–Feldman sums in our DFT code (99 atoms): 399 s on 16 vCPUs (AMD EPYC)."]}